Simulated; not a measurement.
{"formula": "InAsF6", "space_group": "R-3", "property": "electric field gradients and quadrupole couplings", "method": {"name": "r²SCAN", "program": "dft", "known_error": "In our tests on 74 crystals, 83 quadrupole couplings of various elements lay typically 10% from the measured ones, and within 25% four times in five, though small ones can be far off."}, "notes": ["The gradients are for atoms at rest. Vzz is the tensor's principal value of largest size. A coupling is the size of eQVzz/h, for the isotope's tabulated quadrupole moment Q (Stone, IAEA, INDC(NDS)-0833, 2021).", "Spin–orbit coupling is left out, which can move the gradients at and beside In. In our tests it moved some heavy elements' by next to nothing, and Bi's in Bi₂Se₃ by over half.", "The remaining notes are on the crystal's structure and ground state.", "The gap of a halide in r²SCAN is typically 25 to 35% too narrow, by our tests."], "structure": {"cell": {"a": 7.447, "c": 7.561}, "sites": [["In", "3a", 0, 0, 0], ["As", "3b", 0, 0, 0.5], ["F", "18f", 0.0593, 0.2128, 0.6344]], "relaxed_in": "r²SCAN", "starting_structure": "a calculated one from the Materials Project"}, "values": {"sites": {"In": {"Vzz_1e21_V_per_m2": 0.41, "asymmetry": 0.0, "isotope": "115In", "quadrupole_coupling_size_MHz": 7.58, "highest_NQR_line_MHz": 1.26}, "As": {"Vzz_1e21_V_per_m2": -0.37, "asymmetry": 0.0, "Vzz_axis": "along c", "isotope": "75As", "quadrupole_coupling_size_MHz": 2.82, "highest_NQR_line_MHz": 1.41}, "F": {"Vzz_1e21_V_per_m2": 19.7, "asymmetry": 0.09}}}, "ground_state": {"method": "r²SCAN", "program": "dft", "energy_above_hull_meV_per_atom": 279, "magnetic_order": "none"}, "notes_on_the_results": {"notes": ["By Löwdin's projections, As's p orbital along the axis of Vzz holds 0.57 electrons, and the two across it 0.56 each on average. These counts move charge from anions to cations, so they compare only between sites with like neighbours, and to about 0.03 electron. In our tests an imbalance of under 0.2 electron followed the gradient poorly."]}, "run_times": {"this_property": ["r²SCAN single point with electric field gradients (8 atoms, 320 k-points): 7 s on 4 vCPUs (AMD EPYC).", "r²SCAN single point (8 atoms, 320 k-points): 10 s on 4 vCPUs (AMD EPYC).", "Together these used 68 vCPU-seconds."]}}